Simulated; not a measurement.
{"material": "amorphous SiO₂/largely crystalline HfO₂ with an oxide layer of 75% Al and 25% Sn", "family": "dipole layers between amorphous silica and largely crystalline hafnia", "design": {"dopant": "Sn", "codopant": "Al", "share": 75}, "added_cations_1e14_per_cm2": {"Al": 5.44, "Sn": 1.81}, "method": "Learned potentials made this structure. NEP89 quenched the two films, and PET-MAD relaxed them, and then, with every mass set to 25 u, melted the middle of the stack at 5000 K, held it at 3200 K for 4.5 ps, cooled it to 1400 K in 9 ps and then to 100 K, and relaxed it. r²SCAN at 500 eV (PAW, Γ point, dipole correction) then relaxed it for up to 12 steps, towards 0.12 eV/Å. Atoms tagged 0 stayed where the potentials put them, and those tagged 2 moved as one body. The undoped stacks' and crystalline oxides' values were calculated beforehand in the DFT code, with the same PAW files. A threshold shift is the vacuum step of a blank, which is the same stack with a layer of HfO₂, less this stack's.", "check_against_measurements": "This method missed its check: for six elements, differences between mean shifts were 0.32 V off, where 0.25 was allowed and predicting no change gives 0.44. That supports a large change's direction, and not its size. The other quantities are unchecked. Measured with Al alone, in other stacks: +40 mV for each 10¹⁴/cm² (Suarez-Segovia et al., IEEE Electron Device Letters), and +0.12 V for 0.56 nm of its oxide (Zheng et al., IEEE Transactions on Electron Devices, 2022). No measured shift was compared for Sn.", "limits": "There is no silicon channel, gate metal or fixed charge, and the layer was put at the interface by hand. The potentials have no explicit long-range electrostatics. PET-MAD's energies favour large dipoles more than r²SCAN's do, so it probably exaggerates differences between layers. The slab's free faces can set its gap. The melt's height is fixed by an assumed volume for each oxide, which the added thickness mostly repeats.", "note": "This is one small glass. Its step scatters from glass to glass by 0.6 to 1.2 V, depending on the layer, so only the mean of many is a prediction. A state's shares are as the DFT code divides it among the atoms, and another division would give other shares.", "zero_of_the_shifts": "The blank only adds HfO₂ to HfO₂, which should shift nothing, yet its vacuum step lies 0.26 ± 0.05 V from that of the stack with no layer, for an unknown cause. So the zero of these shifts is unsure by about that much, and those from the blank were mostly more negative than the measured ones. This layer's mean shift is negative from the blank and positive from the stack with no layer, so the calculation doesn't show which way it moves a threshold.", "threshold_shift_of_all_cells_V": {"mean": -0.05, "standard_error": 0.076, "cells": 117, "mean_from_the_stack_with_no_layer": 0.253}, "r2SCAN": {"vacuum_step_hafnia_less_silica_eV": -1.261, "slab_gap_eV": 3.37, "highest_filled_state_shares": {"Si": 0.0, "O": 0.94, "Hf": 0.05, "Al": 0.0, "Sn": 0.0}, "lowest_empty_state_shares": {"Si": 0.0, "O": 0.55, "Hf": 0.05, "Al": 0.04, "Sn": 0.36}, "threshold_shift_V": -0.831, "largest_force_left_eV_per_angstrom": 0.075, "dopants": {"Al": {"effective_coordination_number": 4.17, "oxygen_bond_angstrom": 1.803, "share_of_its_oxygens_on_Si": 0.2, "share_of_its_oxygens_on_Hf": 0.76}, "Sn": {"effective_coordination_number": 4.75, "oxygen_bond_angstrom": 2.026, "share_of_its_oxygens_on_Si": 0.0, "share_of_its_oxygens_on_Hf": 0.75}}, "Si_O_Si_bridges": 45, "oxygens_on_one_Si": 6, "O_O_bonds": 0}, "structure_from_the_learned_potentials": {"cell_angstrom": [10.5, 10.5, 29.0], "elements": "Si O Si Si Si O O O O Si O O Si O O O O O Si O O Si O O Si Si O Si O Si O O O O Si O O Si O Si O O O Si Si O Si Si Si O Si O O O Si O O O O O O O O Si O O O O O Si O O O Hf Hf Hf Hf Hf Hf O Hf O Hf O O O O O Hf Hf O O O O Hf O O O Hf O O O O O Hf O O O O Hf Hf Hf Hf O O O O O O O O Hf O Hf O O O Hf O O O O Hf O O O O Hf O Hf O O Hf O O O Al O Al O O O O O O Al Sn O O O O Al Sn Al Al", "tags": "111101100011101111100011001001100010010001111001001111000110010000110111121221211111212122211222211112121211212212112211112112211122112222221222111111111111111111111", "positions_angstrom": [[9.211, 8.46, 11.888], [9.764, 9.971, 12.083], [6.382, 7.666, 11.871], [2.316, 7.333, 9.667], [8.864, 7.868, 6.51], [10.351, 2.046, 12.014], [1.451, 6.286, 10.564], [5.533, 2.681, 6.847], [7.373, 4.471, 6.207], [2.384, 2.802, 9.063], [6.253, 4.482, 17.807], [9.237, 3.765, 10.408], [5.589, 4.8, 11.874], [10.433, 10.126, 8.738], [4.477, 10.18, 10.73], [8.894, 1.082, 10.017], [9.103, 8.226, 10.292], [3.352, 1.788, 9.862], [7.92, 7.449, 9.527], [9.747, 3.645, 5.558], [7.304, 3.575, 8.652], [9.928, 2.061, 5.939], [6.414, 6.125, 12.341], [0.444, 5.476, 15.123], [4.35, 5.27, 8.967], [6.373, 3.944, 7.358], [2.634, 8.465, 10.78], [0.784, 9.171, 7.726], [3.167, 4.187, 8.848], [0.887, 6.206, 12.102], [0.447, 4.638, 12.189], [6.188, 0.344, 5.829], [8.029, 0.079, 7.674], [1.421, 7.861, 8.412], [0.097, 3.421, 11.188], [2.064, 2.247, 7.6], [4.922, 0.519, 8.181], [6.484, 1.998, 11.784], [10.311, 8.581, 6.589], [8.949, 4.845, 6.34], [3.718, 6.763, 9.047], [3.004, 9.783, 13.054], [7.708, 8.36, 12.526], [8.527, 4.488, 9.193], [4.697, 0.91, 9.733], [1.906, 10.106, 7.043], [2.13, 1.106, 6.466], [9.248, 0.931, 11.604], [5.07, 1.144, 6.681], [5.334, 5.141, 7.699], [3.741, 9.154, 11.715], [4.944, 8.251, 12.325], [6.013, 1.675, 10.267], [7.981, 5.87, 9.782], [7.746, 10.481, 6.068], [3.649, 1.097, 5.883], [9.071, 6.394, 5.835], [5.146, 4.995, 10.333], [6.671, 3.587, 11.95], [9.815, 1.931, 7.568], [0.899, 1.515, 5.468], [5.362, 1.438, 12.785], [9.45, 4.824, 7.897], [9.256, 0.728, 8.506], [8.181, 7.773, 7.995], [7.981, 8.925, 5.628], [4.35, 4.512, 12.818], [7.83, 1.267, 12.285], [8.751, 1.072, 5.351], [1.88, 6.152, 14.887], [6.522, 7.878, 10.243], [1.147, 3.1, 10.016], [0.796, 10.064, 14.87], [7.046, 9.203, 23.22], [7.062, 5.271, 19.556], [8.796, 6.619, 22.121], [5.294, 1.367, 22.118], [1.879, 7.73, 18.222], [5.294, 6.617, 22.122], [3.566, 10.0, 15.473], [8.953, 7.74, 17.838], [2.015, 7.625, 15.652], [5.272, 2.788, 18.589], [5.748, 3.804, 15.203], [1.793, 10.498, 23.589], [8.741, 3.918, 19.19], [0.049, 5.21, 21.642], [0.313, 9.215, 17.743], [0.046, 9.206, 23.221], [1.794, 6.617, 22.125], [0.042, 10.46, 21.636], [10.212, 1.298, 17.912], [5.766, 3.711, 20.118], [3.543, 10.455, 21.634], [0.045, 3.954, 23.222], [7.046, 2.48, 21.83], [1.793, 2.804, 23.646], [7.094, 7.153, 18.516], [5.186, 7.638, 18.085], [1.788, 1.093, 19.783], [0.184, 6.624, 18.036], [8.796, 8.055, 23.648], [5.21, 8.986, 19.913], [5.294, 10.496, 23.591], [6.824, 10.093, 19.509], [0.046, 7.736, 21.83], [3.468, 3.842, 18.673], [1.804, 9.058, 19.766], [8.793, 10.496, 23.595], [3.528, 10.269, 19.554], [8.796, 1.368, 22.12], [3.545, 9.204, 23.219], [0.015, 10.313, 19.474], [1.795, 8.057, 23.649], [5.358, 1.084, 19.911], [5.161, 6.263, 19.921], [7.047, 10.454, 21.635], [3.544, 7.73, 21.833], [8.323, 3.862, 15.698], [8.709, 9.225, 19.313], [6.02, 9.728, 17.644], [4.053, 0.937, 14.093], [0.044, 2.488, 21.828], [1.777, 2.709, 18.371], [3.749, 1.216, 17.926], [7.046, 7.73, 21.831], [8.792, 5.246, 23.592], [9.886, 10.369, 16.126], [0.36, 3.964, 17.5], [8.697, 8.842, 16.262], [5.295, 2.804, 23.645], [3.541, 5.203, 21.639], [10.484, 5.118, 19.468], [8.882, 6.32, 20.024], [7.042, 5.204, 21.637], [3.544, 2.481, 21.831], [5.293, 5.245, 23.595], [3.544, 3.952, 23.222], [8.796, 2.805, 23.648], [1.792, 1.369, 22.117], [7.193, 1.934, 17.797], [5.295, 8.055, 23.645], [7.045, 3.952, 23.22], [1.795, 5.247, 23.601], [3.558, 9.085, 17.843], [1.966, 6.553, 13.268], [4.051, 4.062, 14.461], [8.755, 1.141, 19.998], [4.581, 10.448, 16.839], [10.191, 7.282, 12.403], [3.11, 5.228, 15.3], [1.854, 6.269, 19.946], [3.188, 2.54, 14.553], [8.624, 6.03, 16.694], [1.209, 3.601, 19.904], [9.847, 4.773, 16.231], [7.127, 2.213, 15.709], [3.479, 6.514, 18.117], [8.631, 1.099, 15.264], [5.662, 6.93, 16.234], [5.468, 1.064, 15.633], [2.233, 9.133, 14.722], [6.802, 5.354, 16.097], [3.518, 5.439, 19.656], [8.772, 2.255, 18.634]]}, "structure_after_r2SCAN": {"cell_angstrom": [10.5, 10.5, 29.0], "elements": "Si O Si Si Si O O O O Si O O Si O O O O O Si O O Si O O Si Si O Si O Si O O O O Si O O Si O Si O O O Si Si O Si Si Si O Si O O O Si O O O O O O O O Si O O O O O Si O O O Hf Hf Hf Hf Hf Hf O Hf O Hf O O O O O Hf Hf O O O O Hf O O O Hf O O O O O Hf O O O O Hf Hf Hf Hf O O O O O O O O Hf O Hf O O O Hf O O O O Hf O O O O Hf O Hf O O Hf O O O Al O Al O O O O O O Al Sn O O O O Al Sn Al Al", "tags": "111101100011101111100011001001100010010001111001001111000110010000110111121221211111212122211222211112121211212212112211112112211122112222221222111111111111111111111", "positions_angstrom": [[9.218, 8.458, 11.887], [9.762, 9.973, 12.073], [6.387, 7.683, 11.865], [2.321, 7.34, 9.661], [8.864, 7.868, 6.51], [10.347, 2.051, 12.014], [1.446, 6.302, 10.554], [5.533, 2.681, 6.847], [7.373, 4.471, 6.207], [2.384, 2.802, 9.063], [6.223, 4.535, 17.751], [9.242, 3.781, 10.407], [5.604, 4.817, 11.856], [10.433, 10.126, 8.738], [4.495, 10.19, 10.725], [8.897, 1.088, 10.016], [9.113, 8.208, 10.295], [3.356, 1.792, 9.863], [7.923, 7.45, 9.525], [9.747, 3.645, 5.558], [7.304, 3.575, 8.652], [9.928, 2.061, 5.939], [6.42, 6.142, 12.332], [0.456, 5.51, 15.095], [4.35, 5.27, 8.967], [6.373, 3.944, 7.358], [2.649, 8.477, 10.765], [0.784, 9.171, 7.726], [3.167, 4.187, 8.848], [0.893, 6.208, 12.091], [0.466, 4.638, 12.179], [6.188, 0.344, 5.829], [8.029, 0.079, 7.674], [1.421, 7.861, 8.412], [0.098, 3.421, 11.183], [2.064, 2.247, 7.6], [4.922, 0.519, 8.181], [6.489, 2.02, 11.776], [10.311, 8.581, 6.589], [8.949, 4.845, 6.34], [3.718, 6.763, 9.047], [3.001, 9.805, 13.027], [7.716, 8.362, 12.528], [8.523, 4.492, 9.191], [4.705, 0.922, 9.73], [1.906, 10.106, 7.043], [2.13, 1.106, 6.466], [9.245, 0.936, 11.603], [5.07, 1.144, 6.681], [5.334, 5.141, 7.699], [3.75, 9.169, 11.704], [4.951, 8.268, 12.321], [6.016, 1.694, 10.261], [7.966, 5.872, 9.777], [7.746, 10.481, 6.068], [3.649, 1.097, 5.883], [9.071, 6.394, 5.835], [5.168, 4.998, 10.316], [6.689, 3.608, 11.94], [9.815, 1.931, 7.568], [0.899, 1.515, 5.468], [5.35, 1.489, 12.773], [9.45, 4.824, 7.897], [9.256, 0.728, 8.506], [8.181, 7.773, 7.995], [7.981, 8.925, 5.628], [4.346, 4.541, 12.778], [7.824, 1.272, 12.279], [8.751, 1.072, 5.351], [1.891, 6.188, 14.858], [6.53, 7.898, 10.24], [1.14, 3.084, 10.01], [0.796, 10.125, 14.836], [7.009, 9.27, 23.174], [7.033, 5.32, 19.51], [8.759, 6.686, 22.075], [5.257, 1.434, 22.073], [1.85, 7.798, 18.184], [5.257, 6.684, 22.076], [3.55, 10.038, 15.445], [8.919, 7.794, 17.792], [2.005, 7.669, 15.604], [5.231, 2.852, 18.541], [5.75, 3.855, 15.138], [1.756, 10.565, 23.544], [8.708, 3.978, 19.131], [0.012, 5.278, 21.596], [0.304, 9.296, 17.705], [0.008, 9.273, 23.175], [1.757, 6.684, 22.08], [0.005, 10.527, 21.591], [10.17, 1.365, 17.858], [5.737, 3.764, 20.066], [3.506, 10.522, 21.589], [0.008, 4.021, 23.177], [7.009, 2.547, 21.785], [1.756, 2.871, 23.6], [7.068, 7.195, 18.468], [5.165, 7.686, 18.018], [1.745, 1.154, 19.744], [0.155, 6.692, 17.999], [8.759, 8.122, 23.602], [5.181, 9.049, 19.873], [5.257, 10.563, 23.545], [6.78, 10.162, 19.471], [0.009, 7.803, 21.785], [3.434, 3.904, 18.654], [1.769, 9.116, 19.739], [8.756, 10.564, 23.549], [3.489, 10.32, 19.519], [8.759, 1.435, 22.074], [3.508, 9.27, 23.173], [-0.024, 10.378, 19.436], [1.758, 8.124, 23.603], [5.317, 1.152, 19.869], [5.129, 6.324, 19.866], [7.01, 10.52, 21.589], [3.507, 7.797, 21.787], [8.326, 3.888, 15.686], [8.671, 9.293, 19.26], [5.986, 9.772, 17.6], [4.035, 0.982, 14.076], [0.008, 2.555, 21.782], [1.742, 2.771, 18.355], [3.708, 1.274, 17.887], [7.009, 7.797, 21.786], [8.755, 5.313, 23.546], [9.881, 10.428, 16.091], [0.348, 4.032, 17.47], [8.685, 8.908, 16.227], [5.258, 2.871, 23.599], [3.504, 5.27, 21.593], [10.454, 5.182, 19.433], [8.85, 6.38, 19.977], [7.006, 5.271, 21.591], [3.507, 2.548, 21.786], [5.256, 5.312, 23.549], [3.507, 4.019, 23.176], [8.76, 2.872, 23.602], [1.755, 1.436, 22.071], [7.161, 1.982, 17.751], [5.258, 8.122, 23.6], [7.008, 4.019, 23.174], [1.758, 5.314, 23.556], [3.532, 9.147, 17.811], [1.987, 6.562, 13.236], [4.052, 4.104, 14.42], [8.731, 1.216, 19.949], [4.547, 10.502, 16.813], [10.197, 7.282, 12.409], [3.131, 5.276, 15.272], [1.825, 6.329, 19.901], [3.171, 2.591, 14.506], [8.61, 6.087, 16.628], [1.174, 3.662, 19.882], [9.838, 4.822, 16.196], [7.104, 2.256, 15.671], [3.446, 6.578, 18.071], [8.595, 1.13, 15.229], [5.659, 6.966, 16.187], [5.431, 1.133, 15.62], [2.22, 9.18, 14.688], [6.796, 5.393, 16.044], [3.486, 5.506, 19.61], [8.735, 2.315, 18.579]]}, "run_times": ["melt and quench of 2 cells with the learned potential PET-MAD, 64 runs (165 atoms): 2,051 to 6,573 s each on 4 vCPUs (AMD EPYC, Intel Xeon).", "r²SCAN relaxation, 127 runs (165 atoms): 98 to 1,062 s each on 16 vCPUs (AMD EPYC, Intel Xeon).", "HSE06 single point, 3 runs (165 atoms): 389 to 684 s each on 16 vCPUs (AMD EPYC)."]}